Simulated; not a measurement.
{"formula": "TlMnCl3", "space_group": "Pm-3m", "property": "relaxed structure and ground state", "method": {"name": "AM05", "program": "VASP 6.6.1", "in_general": "The crystal is relaxed with density functional theory in VASP, a plane-wave PAW code, using AM05, a GGA functional, with spin. DFT starts from a learned potential's guess (PET-MAD or PET-OMat) where that lies near the starting structure, and from the starting structure too where the guess goes far. A few collinear magnetic orders are tried wherever a moment survives, and the relaxation keeps the starting symmetry unless such an order lowers it. All this is at 0 K, for perfectly ordered crystals, without zero-point energy, spin–orbit coupling, a Hubbard U or long-range dispersion forces. VASP gives the energies, forces and stresses, and our own optimiser moves the atoms and the cell, with the stress corrected for the finite cutoff.", "caveats": ["Spin–orbit coupling, which is left out, may narrow this gap. In our tests on 202 insulators with thallium, pooled over methods from PBE and r²SCAN to hybrids and G₀W₀, it took 0.15 eV off the gap in the median, and up to 1.0."]}, "structure": {"cell": {"a": 4.96}, "sites": [["Tl", "1a", 0, 0, 0], ["Mn", "1b", 0.5, 0.5, 0.5], ["Cl", "3c", 0, 0.5, 0.5]], "relaxed_in": "AM05", "starting_structure": "a calculated one from the Materials Project", "before_relaxation": {"space_group": "Pm-3m", "cell": {"a": 5.069}, "sites": [["Tl", "1a", 0, 0, 0], ["Mn", "1b", 0.5, 0.5, 0.5], ["Cl", "3c", 0, 0.5, 0.5]]}}, "values": {"volume_Å3_per_atom": 24.41, "density_g_per_cm3": 4.98, "band_gap_eV": 2.31, "least_direct_gap_eV": 2.31, "magnetic_order": "antiferromagnetic", "net_spin_moment_μB_per_formula_unit": 0.0, "largest_atomic_spin_moment_μB": 4.19}, "notes_on_the_results": {"notes": ["Relaxed TlMnCl₃: space group Pm-3m, 5 atoms in the primitive cell, 24.41 Å³ per atom, 4.98 g/cm³", "Neighbours: Tl has 12 Cl at 3.51 Å [TlCl₁₂ cuboctahedron]. Mn has 6 Cl at 2.48 Å [MnCl₆ octahedron]. Cl has 2 Mn at 2.48 Å (180° apart) and 4 Tl at 3.51 Å.", "Elemental Cl couldn't be calculated in AM05, so there is no formation energy.", "Magnetism: antiferromagnetic, with no net moment. Spins are opposed in all of the Mn–Mn pairs at 4.96 Å and in none at 7.01 Å. The spins form alternating (111) layers, 2.9 Å apart. The pairs that Cl bridges at over 140° are Mn–Cl–Mn at 4.96 Å (180°), all opposed. The moments within atomic spheres, whose radii are about 0.4 of each atom's shortest bond and so grow with it, are Mn ±4.19 μB.", "This is the lowest state found from four collinear starts. On the structure relaxed from parallel spins, rougher runs with fewer k-points give the states these energies in meV per Mn, by the share of Mn–Mn pairs that are opposed: this order (all at 5.00 Å), −118; 2/3 at 5.00 Å, −87; 1/3 at 5.00 Å, −48; parallel, 0. With each relaxed and with the full k-points, this state lies 125 meV per Mn below parallel spins.", "Band gap (AM05): 2.31 eV, direct. That is in the zone of the magnetic cell, which is twice as large as the crystal's primitive cell and folds its bands. Spin–orbit coupling, which is left out, may narrow this gap. In our tests on 202 insulators with thallium, pooled over methods from PBE and r²SCAN to hybrids and G₀W₀, it took 0.15 eV off the gap in the median, and up to 1.0."]}, "run_times": {"this_calculation": ["The learned potential PET-OMat, first guess at the structure, which DFT may not use (5 atoms): 7 s on 4 vCPUs (AMD EPYC).", "VASP, AM05 single point, 5 runs (spin-polarised, light settings): from 20 s (5 atoms, 54 k-points) to 47 s (10 atoms, 16 k-points) on 16 vCPUs, summing to 2.5 min.", "The learned potential PET-OMat, finite-difference Hessian to precondition DFT's relaxation, 4 runs: from 7 s (10 atoms) to 10 s (5 atoms) on 4 vCPUs (AMD EPYC), summing to 34 s.", "VASP, AM05 relaxation, 4 runs (spin-polarised): from 69 s (5 atoms, 5×5×5 k-mesh, 3 steps) to 2.6 min (10 atoms, 5×5×5 k-mesh, 3 steps) on 16 vCPUs, summing to 6.2 min.", "VASP, AM05 single point with band energies (10 atoms, 5×5×5 k-mesh, bands at 24 k-points, spin-polarised): 2.4 min on 16 vCPUs (AMD EPYC).", "Together these used 3.0 vCPU-hours."]}}